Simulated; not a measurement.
{"material": "amorphous SiO₂/largely crystalline HfO₂ with an oxide layer of 50% Ge and 50% Mo", "family": "dipole layers between amorphous silica and largely crystalline hafnia", "design": {"dopant": "Mo", "codopant": "Ge", "share": 50}, "added_cations_1e14_per_cm2": {"Ge": 3.63, "Mo": 3.63}, "method": "Learned potentials made this structure. NEP89 quenched the two films, and PET-MAD relaxed them, and then, with every mass set to 25 u, melted the middle of the stack at 5000 K, held it at 3200 K for 4.5 ps, cooled it to 1400 K in 9 ps and then to 100 K, and relaxed it. r²SCAN at 500 eV (PAW, Γ point, dipole correction) then relaxed it for up to 12 steps, towards 0.12 eV/Å. Atoms tagged 0 stayed where the potentials put them, and those tagged 2 moved as one body. The undoped stacks' and crystalline oxides' values were calculated beforehand in the DFT code, with the same PAW files. A threshold shift is the vacuum step of a blank, which is the same stack with a layer of HfO₂, less this stack's.", "check_against_measurements": "This method missed its check: for six elements, differences between mean shifts were 0.32 V off, where 0.25 was allowed and predicting no change gives 0.44. That supports a large change's direction, and not its size. The other quantities are unchecked. No measured shift was compared for Ge. No measured shift was compared for Mo.", "limits": "There is no silicon channel, gate metal or fixed charge, and the layer was put at the interface by hand. The potentials have no explicit long-range electrostatics. PET-MAD's energies favour large dipoles more than r²SCAN's do, so it probably exaggerates differences between layers. The slab's free faces can set its gap. The melt's height is fixed by an assumed volume for each oxide, which the added thickness mostly repeats.", "note": "This is one small glass. Its step scatters from glass to glass by 0.6 to 1.2 V, depending on the layer, so only the mean of many is a prediction. A state's shares are as the DFT code divides it among the atoms, and another division would give other shares.", "zero_of_the_shifts": "The blank only adds HfO₂ to HfO₂, which should shift nothing, yet its vacuum step lies 0.26 ± 0.05 V from that of the stack with no layer, for an unknown cause. So the zero of these shifts is unsure by about that much, and those from the blank were mostly more negative than the measured ones.", "threshold_shift_of_all_cells_V": {"mean": -0.362, "standard_error": 0.067, "cells": 127, "mean_from_the_stack_with_no_layer": -0.097}, "r2SCAN": {"vacuum_step_hafnia_less_silica_eV": -2.417, "slab_gap_eV": 2.419, "highest_filled_state_shares": {"Si": 0.03, "O": 0.95, "Hf": 0.02, "Mo": 0.01, "Ge": 0.0}, "lowest_empty_state_shares": {"Si": 0.0, "O": 0.38, "Hf": 0.05, "Mo": 0.57, "Ge": 0.0}, "threshold_shift_V": 0.485, "largest_force_left_eV_per_angstrom": 0.904, "dopants": {"Ge": {"effective_coordination_number": 4.22, "oxygen_bond_angstrom": 1.777, "share_of_its_oxygens_on_Si": 0.5, "share_of_its_oxygens_on_Hf": 0.38}, "Mo": {"effective_coordination_number": 4.09, "oxygen_bond_angstrom": 1.802, "share_of_its_oxygens_on_Si": 0.11, "share_of_its_oxygens_on_Hf": 0.67}}, "Si_O_Si_bridges": 41, "oxygens_on_one_Si": 14, "O_O_bonds": 0}, "structure_from_the_learned_potentials": {"cell_angstrom": [10.5, 10.5, 30.0], "elements": "Si O O O O Si Si O O O Si O Si O O Si Si O Si Si O O O O O O O Si O O Si O O O O O O O Si O Si Si O O Si O Si O O O O Si O O O O Si O O O Si O O Si O O Si O O Si Si Si O Hf Hf O O O O O O O O Hf O Hf O O O O O Hf O Hf O Hf O O O O O Hf Hf O O Hf Hf O O O O O Hf Hf O O O O Hf Hf O O O O Hf Hf O O O O Hf Hf O O Hf Hf O Hf Hf O O O Hf O O O Mo O Ge O O Ge O Ge Mo O O Ge O O O O O O O O O Mo O Mo O O", "tags": "0000010110110111001010101011001011000011011001010110110111100001101001002212221211111122212121211221211122121112221111221221121112222221122122111111111111111111111111111111", "positions_angstrom": [[2.89, 8.423, 5.771], [7.888, 6.806, 6.119], [8.286, 2.009, 7.098], [9.665, 8.575, 5.623], [4.387, 8.602, 5.196], [8.874, 0.836, 12.278], [6.776, 9.222, 8.653], [4.044, 3.382, 9.848], [2.009, 6.714, 12.116], [8.072, 8.752, 7.789], [3.105, 0.097, 11.39], [9.128, 10.34, 13.495], [1.938, 3.24, 6.838], [7.005, 0.069, 9.469], [7.652, 7.601, 14.442], [8.682, 5.599, 9.908], [1.843, 8.073, 8.312], [3.144, 2.26, 6.358], [6.217, 7.113, 13.875], [1.388, 6.0, 6.313], [6.12, 2.211, 10.526], [4.971, 0.527, 5.606], [2.974, 1.268, 12.526], [1.742, 9.541, 5.414], [10.358, 5.044, 12.891], [8.966, 5.626, 8.308], [9.705, 6.669, 10.654], [6.76, 4.345, 14.497], [0.643, 9.047, 7.771], [0.4, 2.81, 6.534], [0.627, 1.267, 10.069], [2.182, 4.626, 6.075], [4.432, 6.503, 10.673], [9.01, 2.352, 12.8], [7.006, 9.18, 5.361], [5.868, 2.868, 6.05], [1.496, 6.551, 7.844], [10.315, 5.756, 6.015], [2.822, 6.596, 10.717], [7.106, 5.881, 10.216], [8.16, 8.385, 6.194], [6.225, 0.63, 10.781], [4.698, 0.034, 10.964], [10.125, 0.452, 6.143], [8.85, 5.644, 6.684], [1.306, 2.682, 10.624], [0.329, 9.528, 6.233], [2.281, 7.869, 9.836], [4.987, 1.571, 8.11], [8.986, 4.147, 10.592], [1.239, 10.269, 13.883], [9.874, 1.693, 7.115], [2.009, 0.335, 10.158], [6.213, 8.186, 9.74], [2.157, 7.042, 5.336], [6.297, 7.302, 12.264], [6.004, 6.946, 10.737], [2.221, 5.165, 10.292], [7.305, 0.444, 11.956], [5.635, 9.435, 7.526], [4.702, 1.822, 6.517], [6.578, 3.609, 8.412], [3.113, 8.473, 7.388], [1.582, 8.806, 13.262], [9.98, 0.694, 11.074], [1.97, 3.516, 8.423], [2.436, 3.639, 9.909], [10.328, 1.296, 8.6], [8.047, 4.34, 6.22], [5.402, 2.755, 9.197], [7.188, 3.207, 6.942], [5.518, 9.542, 5.912], [3.568, 2.219, 22.977], [0.067, 0.748, 24.37], [8.252, 9.403, 14.921], [7.063, 2.218, 22.981], [5.312, 4.706, 24.746], [5.318, 7.147, 24.797], [5.396, 8.703, 21.186], [5.319, 9.955, 24.743], [1.828, 8.943, 21.086], [5.896, 6.562, 18.035], [1.908, 1.03, 21.072], [3.625, 9.976, 20.675], [2.685, 9.203, 12.1], [9.294, 7.691, 19.203], [0.064, 4.746, 22.789], [0.062, 7.47, 22.984], [0.072, 9.997, 22.785], [7.002, 8.838, 19.162], [1.82, 9.952, 24.74], [7.756, 5.337, 17.657], [3.565, 4.747, 22.791], [3.566, 4.749, 20.624], [0.065, 2.221, 22.983], [6.902, 4.855, 20.74], [7.712, 6.42, 19.894], [3.566, 7.467, 22.987], [8.813, 4.706, 24.745], [3.518, 7.719, 16.744], [7.07, 7.465, 22.978], [0.015, 4.59, 20.515], [5.246, 2.076, 19.266], [8.912, 8.864, 21.115], [1.82, 1.894, 24.793], [3.568, 0.748, 24.368], [5.3, 1.381, 15.518], [8.811, 7.15, 24.804], [2.834, 6.013, 19.228], [9.731, 9.647, 18.876], [9.254, 4.394, 18.63], [3.572, 9.992, 22.786], [7.066, 6.0, 24.374], [8.814, 3.336, 23.272], [5.385, 0.69, 20.827], [0.887, 7.867, 18.08], [2.311, 7.987, 14.451], [0.024, 6.454, 20.13], [7.064, 0.75, 24.372], [8.815, 8.586, 23.269], [1.129, 0.456, 18.795], [1.813, 4.702, 24.745], [8.819, 9.959, 24.737], [9.308, 1.58, 17.441], [8.718, 2.466, 19.24], [1.815, 8.583, 23.269], [7.14, 1.202, 19.163], [1.816, 4.033, 21.228], [3.438, 2.308, 15.044], [5.313, 1.899, 24.799], [5.314, 3.338, 23.272], [5.318, 8.584, 23.27], [1.809, 7.144, 24.799], [7.066, 9.996, 22.788], [0.061, 5.998, 24.375], [7.278, 10.296, 20.658], [8.696, 7.01, 17.46], [1.816, 3.336, 23.269], [3.562, 5.998, 24.376], [5.252, 3.546, 21.079], [8.813, 1.898, 24.799], [7.067, 4.743, 22.79], [0.202, 10.224, 20.681], [5.306, 1.98, 17.314], [3.787, 10.364, 15.287], [1.583, 5.574, 16.749], [5.634, 7.642, 19.42], [9.052, 1.017, 20.744], [0.223, 6.556, 12.109], [6.079, 2.895, 14.485], [9.763, 9.488, 16.253], [3.716, 8.631, 15.241], [3.342, 3.222, 19.297], [9.037, 4.005, 12.349], [10.479, 0.273, 17.284], [3.555, 0.816, 19.131], [7.569, 4.534, 15.901], [2.064, 1.916, 19.529], [7.651, 4.638, 13.16], [5.21, 6.113, 20.588], [5.151, 8.185, 14.415], [0.123, 8.106, 12.935], [6.832, 3.758, 19.02], [6.796, 0.034, 15.429], [4.14, 8.527, 19.1], [5.752, 5.64, 14.373], [0.471, 2.818, 19.44], [2.214, 6.811, 17.691], [1.19, 0.918, 16.206], [2.138, 1.402, 14.244], [8.707, 3.713, 21.087], [0.967, 2.568, 14.01]]}, "structure_after_r2SCAN": {"cell_angstrom": [10.5, 10.5, 30.0], "elements": "Si O O O O Si Si O O O Si O Si O O Si Si O Si Si O O O O O O O Si O O Si O O O O O O O Si O Si Si O O Si O Si O O O O Si O O O O Si O O O Si O O Si O O Si O O Si Si Si O Hf Hf O O O O O O O O Hf O Hf O O O O O Hf O Hf O Hf O O O O O Hf Hf O O Hf Hf O O O O O Hf Hf O O O O Hf Hf O O O O Hf Hf O O O O Hf Hf O O Hf Hf O Hf Hf O O O Hf O O O Mo O Ge O O Ge O Ge Mo O O Ge O O O O O O O O O Mo O Mo O O", "tags": "0000010110110111001010101011001011000011011001010110110111100001101001002212221211111122212121211221211122121112221111221221121112222221122122111111111111111111111111111111", "positions_angstrom": [[2.89, 8.423, 5.771], [7.888, 6.806, 6.119], [8.286, 2.009, 7.098], [9.665, 8.575, 5.623], [4.387, 8.602, 5.196], [8.916, 0.965, 12.402], [6.776, 9.222, 8.653], [4.051, 3.392, 9.826], [2.096, 6.817, 12.151], [8.072, 8.752, 7.789], [3.186, 0.24, 11.301], [9.017, 10.486, 13.692], [1.938, 3.24, 6.838], [7.073, 0.043, 9.5], [7.405, 8.014, 14.668], [8.772, 5.678, 9.922], [1.843, 8.073, 8.312], [3.144, 2.26, 6.358], [6.172, 7.476, 13.776], [1.388, 6.0, 6.313], [6.136, 2.237, 10.513], [4.971, 0.527, 5.606], [3.175, 1.525, 12.327], [1.742, 9.541, 5.414], [10.442, 5.31, 12.919], [8.966, 5.626, 8.308], [9.804, 6.789, 10.611], [6.921, 4.824, 14.493], [0.643, 9.047, 7.771], [0.4, 2.81, 6.534], [0.617, 1.331, 10.081], [2.182, 4.626, 6.075], [4.523, 6.542, 10.834], [9.098, 2.514, 12.886], [7.006, 9.18, 5.361], [5.868, 2.868, 6.05], [1.496, 6.551, 7.844], [10.315, 5.756, 6.015], [2.91, 6.639, 10.763], [7.198, 5.934, 10.277], [8.16, 8.385, 6.194], [6.305, 0.669, 10.78], [4.772, 0.048, 10.917], [10.125, 0.452, 6.143], [8.85, 5.644, 6.684], [1.284, 2.76, 10.621], [0.329, 9.528, 6.233], [2.351, 7.878, 9.828], [4.987, 1.571, 8.11], [9.111, 4.251, 10.644], [1.234, 10.826, 13.708], [9.874, 1.693, 7.115], [2.04, 0.438, 10.112], [6.166, 8.161, 9.668], [2.157, 7.042, 5.336], [6.553, 7.546, 12.207], [6.09, 7.009, 10.763], [2.309, 5.215, 10.303], [7.364, 0.595, 11.985], [5.635, 9.435, 7.526], [4.702, 1.822, 6.517], [6.578, 3.609, 8.412], [3.113, 8.473, 7.388], [1.503, 9.275, 13.263], [10.028, 0.781, 11.185], [1.97, 3.516, 8.423], [2.447, 3.684, 9.904], [10.328, 1.296, 8.6], [8.047, 4.34, 6.22], [5.405, 2.756, 9.188], [7.188, 3.207, 6.942], [5.518, 9.542, 5.912], [3.909, 3.551, 22.828], [0.409, 2.081, 24.221], [8.277, 9.688, 15.3], [7.405, 3.55, 22.832], [5.654, 6.038, 24.597], [5.66, 8.479, 24.648], [5.74, 10.0, 21.02], [5.661, 11.288, 24.594], [2.182, 10.228, 20.942], [6.137, 7.819, 17.82], [2.169, 2.351, 20.953], [3.968, 11.224, 20.527], [2.688, 9.443, 12.137], [9.501, 8.916, 18.894], [0.406, 6.078, 22.64], [0.403, 8.802, 22.835], [0.414, 11.33, 22.636], [7.315, 10.125, 18.964], [2.162, 11.285, 24.591], [7.923, 6.517, 17.398], [3.906, 6.079, 22.642], [3.895, 6.006, 20.504], [0.407, 3.553, 22.834], [7.221, 6.128, 20.557], [7.931, 7.714, 19.639], [3.907, 8.8, 22.838], [9.155, 6.038, 24.596], [3.776, 8.38, 16.619], [7.411, 8.798, 22.829], [0.342, 5.907, 20.374], [5.559, 3.284, 19.053], [9.214, 10.157, 20.951], [2.161, 3.226, 24.644], [3.91, 2.08, 24.219], [5.441, 1.874, 15.484], [9.153, 8.482, 24.655], [2.953, 7.257, 19.219], [10.141, 10.812, 18.752], [9.462, 5.725, 18.414], [3.913, 11.324, 22.637], [7.407, 7.332, 24.224], [9.155, 4.668, 23.123], [5.723, 1.972, 20.625], [0.985, 8.84, 17.685], [2.166, 8.572, 14.579], [0.194, 7.763, 19.97], [7.406, 2.083, 24.223], [9.157, 9.918, 23.12], [1.379, 1.788, 18.656], [2.155, 6.034, 24.596], [9.161, 11.291, 24.588], [9.69, 2.838, 17.248], [9.1, 3.743, 19.01], [2.156, 9.916, 23.12], [7.51, 2.519, 19.017], [2.132, 5.304, 21.093], [3.692, 2.801, 14.744], [5.655, 3.231, 24.65], [5.656, 4.67, 23.122], [5.66, 9.916, 23.121], [2.151, 8.477, 24.65], [7.408, 11.328, 22.639], [0.402, 7.33, 24.226], [7.627, 11.572, 20.482], [8.722, 8.347, 17.085], [2.158, 4.668, 23.12], [3.904, 7.33, 24.227], [5.601, 4.856, 20.97], [9.155, 3.231, 24.65], [7.408, 6.076, 22.641], [0.537, 11.483, 20.536], [5.511, 2.726, 17.196], [3.918, 10.856, 15.081], [1.762, 6.29, 16.862], [5.944, 8.896, 19.213], [9.422, 2.302, 20.537], [0.321, 6.793, 12.078], [6.409, 3.303, 14.569], [9.869, 10.67, 16.273], [3.768, 9.143, 15.021], [3.675, 4.488, 19.163], [9.179, 4.175, 12.403], [10.755, 1.42, 17.134], [3.807, 2.068, 19.039], [7.681, 5.305, 15.881], [2.348, 3.209, 19.398], [7.837, 4.968, 13.167], [5.502, 7.396, 20.388], [4.9, 8.454, 13.921], [0.185, 8.408, 12.815], [7.01, 5.079, 18.811], [6.801, 0.343, 15.621], [4.446, 9.779, 18.914], [5.77, 5.97, 14.252], [0.781, 4.174, 19.262], [2.328, 7.714, 17.559], [1.519, 1.743, 15.981], [2.348, 1.899, 13.986], [9.036, 5.026, 20.904], [1.256, 3.109, 13.622]]}, "run_times": ["melt and quench of 2 cells with the learned potential PET-MAD, 64 runs (172 atoms): 2,213 to 8,244 s each on 4 vCPUs (AMD EPYC, Intel Xeon).", "r²SCAN relaxation, 128 runs (172 atoms): 115 to 1,035 s each on 16 vCPUs (AMD EPYC, Intel Xeon).", "HSE06 single point, 4 runs (172 atoms): 483 to 725 s each on 16 vCPUs (AMD EPYC, Intel Xeon)."]}